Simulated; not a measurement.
{"formula": "Ga2Te5", "space_group": "I4/m", "property": "point defect", "of": {"defect": "O on Te's site", "site": ["Te", "8h", 0.1855, 0.3303, 0]}, "method": {"name": "r²SCAN+rVV10 supercell at one k-point, searched from several starting structures in PBEsol, corrected for its size, and set against HSE06's band edges", "program": "VASP 6.6.1, with our DFT code for the band edges and the permittivity, and pydefect 0.10.1 for the correction", "known_error": "This sort of defect wasn't checked systematically, but donors' levels deeper than 0.1 eV were 0.4 eV from measured ones on average, and anion vacancies' 0.6 eV; formation energies were 0.5 eV off for Schottky and Frenkel pairs, nearly all in halides, and a like calculation of neutral oxygen vacancies was 0.8 eV off."}, "notes": ["Charges from +2 to −2 were calculated, in a supercell of 56 atoms whose images lie 13.2 Å apart. There, at one mean-value k-point, away from Γ, VASP relaxed 14 defect structures with PBEsol, and then, with r²SCAN+rVV10, the best at each charge that the defect held. A relaxation stops, often at its first step in the second functional, once it is predicted to gain under 4 meV more in the first or 8 meV in the second, and that gain is counted. One that runs out of steps may have up to 50 meV left. The size correction (after Kumagai and Oba) uses a static permittivity of 13 to 27 by axis. Of two sites it is on the one that is lowest at a charge of 0, by 1.63 eV in PBEsol. Its other charges were started only there, and on another site its levels may differ.", "O₂ is taken as no richer than at 1000 K and 1 bar, and all else is at 0 K.", "An electron that might trap itself beside it wasn't sought. Only the nearest neighbours are listed, so longer bonds may be left out.", "The remaining notes are on the crystal's structure and ground state.", "Without spin–orbit coupling, a narrow gap in r²SCAN+rVV10 of a compound of Sb, Te, Hg or Tl can be too wide as well as too narrow."], "caution": "The crystal's structure or ground state is in some doubt; see the notes after the results.", "structure": {"cell": {"a": 8.004, "c": 6.862}, "sites": [["Ga", "4d", 0, 0.5, 0.25], ["Te", "2a", 0, 0, 0], ["Te", "8h", 0.1855, 0.3303, 0]], "relaxed_in": "r²SCAN+rVV10", "starting_structure": "a calculated one from the Materials Project"}, "values": {"host_band_gap_eV": 1.51, "stable_charges": [0], "transition_levels": [], "formation_energy_with_fermi_level_at_valence_band_top_eV": {"0": 1.67}, "formation_energy_with_fermi_level_in_mid_gap_eV": 1.67, "growth_for_these_energies": {"favours_the_defect": "most", "chemical_potentials_from_elements_at_0_K_eV": {"O": -2.91, "Te": 0.0}, "in_equilibrium_with": ["elemental Te", "solid Ga₂O₃ from the Materials Project"]}}, "ground_state": {"method": "r²SCAN+rVV10", "program": "our DFT code", "energy_above_hull_meV_per_atom": 0, "magnetic_order": "none"}, "notes_on_the_results": {"notes": ["Aligned by the mean electrostatic potential, HSE06's valence-band top lies 0.17 eV below r²SCAN+rVV10's, and its conduction-band bottom 0.18 eV above r²SCAN+rVV10's, whose gap is 1.17 eV with the supercell's settings. These values leave out spin–orbit coupling, which narrows the ground state's gap by 0.05 eV. Unless it is said below, a deep level stays put while those edges move, so its depth changes by that edge's shift.", "The defect is neutral at every Fermi level, with no level in the gap.", "At a charge of 0, it has 2 Ga at 1.90 Å and 1 Te at 2.58 Å, where Te had 2 Ga at 2.64 Å and 1 Te at 3.03 Å, and lies 1.0 Å off the site.", "The remaining notes are on the crystal's structure and ground state.", "Only estimates put some other structures of this formula higher, so one may still be lower. They rest on stored DFT results in our DFT code's r²SCAN, shifted by a fit to the scale of our DFT code's r²SCAN+rVV10. Only the shift depends on structures that a learned potential relaxed."]}, "run_times": {"this_property": ["Our DFT code, r²SCAN single point, 2 runs (7 atoms): 4 s (45 k-points) and 6 s (192 k-points) on 4 vCPUs (AMD EPYC).", "Our DFT code, r²SCAN single point with band energies, 3 runs (7 atoms): from 6 s (45 k-points, bands at 30 k-points) to 7 s (108 k-points, bands at 4 k-points) on 4 vCPUs (AMD EPYC), summing to 20 s.", "Our DFT code, HSE06 single point with band energies (7 atoms, 4×4×4 k-mesh, bands at 3 k-points): 37 s on 16 vCPUs (AMD EPYC).", "Our DFT code, r²SCAN DFPT Γ-point phonons, permittivity and Born charges with their ground state (7 atoms, 96 k-points, 7×7×7 k-mesh for the density and further k-points of its own for the field's response): 48 s on 16 vCPUs (AMD EPYC).", "pydefect, finite-size charge corrections, 12 runs: 2 to 3 s each on 4 vCPUs, summing to 26 s.", "Its runs, timed or not, include those on the perfect crystal, and any on an element, but not those behind its hull of competing phases."]}}